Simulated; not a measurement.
{"formula": "WCr2Pt8", "space_group": "Immm", "property": "relaxed structure and formation energy", "method": {"name": "r²SCAN", "program": "our DFT code", "known_error": "On magnetic metals in our tests, it missed measured formation enthalpies by 0.08 eV per atom and volumes by 2% on average. Its competing phases and elements may have used any of our builds. Put on one zero, their energies agreed within 0.13 meV per atom in nine of ten, but about one magnetic run in fifty ended in another state."}, "notes": ["A learned potential took the relaxation's first steps, and DFT finished it. No distortion of lower symmetry was looked for, except any that an order of spins or orbitals brings, so the crystal may be unstable against one.", "The values with spin–orbit coupling rest on a further run, with no atom moved and the spins started along c. All the others leave it out. In our tests on six compounds, our DFT code and VASP differed by 0.01 eV per atom on average in the coupling's effect on the formation energy.", "The hull is built from a list of measured and predicted phases of these elements, in the same method. Most of those were relaxed by a learned potential and then loosely by DFT, which in a few left the potential's cell as it was.", "In our tests the cohesive energies of 22 transition metals missed by 0.4 eV per atom on average, and a compound carries its elements' errors in proportion.", "The states at the Fermi level are averaged over about 0.1 eV.", "A label such as Pt1 counts that element's sites, in the structure's order.", "The formation energy is relative to bcc W, antiferromagnetic bcc Cr and fcc Pt.", "Our list of phases has no other structure of this formula, so none was compared.", "r²SCAN puts the magnetic metals Cr, Fe and Co too low in energy beside many of their compounds, so one that has been made can seem unstable, most of all where that element is among its competing phases. In our tests, the formation energies of CoSb, Co₂P, Zr₂Co, HfCo₂, FeGe, FeSi and Cr₃Si lay about 0.1 to 0.2 eV per atom above measured ones, but those of Pt's alloys with Cr or Fe (CrPt₃, FePt, FePt₃ and Fe₃Pt) lay about as far below.", "r²SCAN can give a metal moments that are too large, or that the real one lacks, and can choose the wrong order."], "values": {"formation_energy_eV_per_atom": -0.276, "energy_above_hull_meV_per_atom": 74, "cohesive_energy_eV_per_atom": 5.77, "band_gap_eV": 0.0, "states_at_fermi_level_per_eV_per_atom": 0.54, "unenhanced_sommerfeld_coefficient_mJ_per_K2_per_mol_of_atoms": 1.26, "density_g_per_cm3": 17.77, "volume_Å3_per_atom": 15.7, "magnetic_order": "antiferromagnetic", "kind_of_order_is_decided_in_this_method": true, "net_moment_μB_per_formula_unit": 0.0, "formation_energy_with_spin_orbit_eV_per_atom": -0.254, "band_gap_with_spin_orbit_eV": 0.0, "states_at_fermi_level_with_spin_orbit_per_eV_per_atom": 0.52, "dimensions_of_bonding": 3, "is_polar": false, "nearest_neighbours_Å": {"Cr–Pt": 2.62, "W–Pt": 2.71}, "neighbours": {"W": "12 Pt (4 at 2.71, 4 at 2.74 and 4 at 2.78 Å) [cuboctahedron]", "Cr": "10 Pt at 2.62 to 2.83 Å", "Pt1": "2 Cr at 2.62 Å, 6 Pt (4 at 2.71 and 2 at 2.76 Å) and 2 W at 2.78 Å", "Pt2": "2 W at 2.71 Å, 8 Pt (2 at 2.75 and 6 at 2.76 Å) and 2 Cr at 2.81 Å [cuboctahedron]", "Pt3": "3 Cr (2 at 2.70 and 1 at 2.83 Å), 7 Pt at 2.71 to 2.77 Å and 1 W at 2.74 Å"}, "shortest_distances_of_other_pairs_Å": {"Cr–Cr": 3.71, "W–W": 3.86, "W–Cr": 3.94}, "lowest_mixture_of_other_formulas": [{"formula": "CrPt2", "space_group": "I4/mmm", "share_of_atoms": 0.545, "formation_energy_eV_per_atom": -0.413, "structure_is_from": "our own calculations"}, {"formula": "WPt4", "space_group": "I4/m", "share_of_atoms": 0.455, "formation_energy_eV_per_atom": -0.276, "structure_is_by_analogy": true}], "energy_above_that_mixture_meV_per_atom": 74}, "structure": {"cell": {"a": 3.864, "b": 7.713, "c": 11.591}, "sites": [["W", "2a", 0, 0, 0], ["Cr", "4i", 0, 0, 0.34], ["Pt", "4h", 0, 0.2403, 0.5], ["Pt", "4j", 0.5, 0, 0.1637], ["Pt", "8l", 0, 0.2554, 0.1641]], "relaxed_in": "r²SCAN", "before_relaxation": {"source": "a calculated one from the Alexandria database", "space_group": "Immm", "cell": {"a": 3.904, "b": 7.622, "c": 11.733}, "sites": [["W", "2a", 0, 0, 0], ["Cr", "4i", 0, 0, 0.3347], ["Pt", "4h", 0, 0.2305, 0.5], ["Pt", "4j", 0.5, 0, 0.1612], ["Pt", "8l", 0, 0.2605, 0.1632]]}}, "run_times": {"relaxation_and_ground_state": ["The learned potential PET-OMat, first guess at the structure, which DFT may not use (11 atoms): 11 s on 4 vCPUs (Intel Xeon).", "Our DFT code, r²SCAN single point, 4 runs (11 atoms): from 17 s (189 k-points, light settings) to 40 s (189 k-points, spin-polarised, light settings) on 4 vCPUs (Intel Xeon), summing to 1.7 min.", "Our DFT code, r²SCAN single point, 11 runs (spin-polarised): from 13 s (11 atoms, 288 k-points, light settings) to 66 s (22 atoms, 270 k-points) on 16 vCPUs (Intel Xeon), summing to 7.0 min.", "Our DFT code, r²SCAN relaxation, 4 runs (spin-polarised): from 18 s (11 atoms, 288 k-points, 6 steps) to 88 s (22 atoms, 270 k-points, 3 steps) on 16 vCPUs, summing to 3.4 min.", "Our DFT code, r²SCAN single point with band energies (22 atoms, 270 k-points, bands at 120 k-points, spin-polarised): 2.5 min on 16 vCPUs (Intel Xeon).", "Our DFT code, r²SCAN single point with density of states (22 atoms, 72 k-points, 576-point k-mesh for the density of states, spin-polarised): 89 s on 16 vCPUs (Intel Xeon).", "Our DFT code, r²SCAN+SOC single point with density of states (22 atoms, 72 k-points, 576-point k-mesh for the density of states): 5.3 min on 16 vCPUs (Intel Xeon).", "Together these used 5.4 vCPU-hours."]}}